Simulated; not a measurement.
{"formula": "MnNi2Pt3", "space_group": "Cmmm", "property": "Bader charges", "method": {"name": "r²SCAN, with Bader's analysis of the density", "program": "our DFT code", "known_error": "In our tests on over 100 crystals, our DFT code's and VASP's mean charges of an element differed by 0.01 e in the median, and by about 0.3 e at most, in perchlorates, where our DFT code's match a calculation with all the electrons."}, "notes": ["Sites are numbered by element in the order of the structure's list, and are given only where an element's atoms differ by 0.05 e or more.", "A Bader charge is not an oxidation state: in a salt it's usually smaller, and in an alloy it also counts how the atoms share the space.", "Our own script averages the atoms' charges, and gives any maximum of the density on a bond between two like atoms of a non-metal or metalloid to those atoms.", "Electrons between the atoms, as in an electride, count as an atom's unless the density has a maximum there.", "The values leave out spin–orbit coupling.", "The remaining notes are on the crystal's structure and ground state.", "A non-collinear magnetic order, of which none was calculated, may be lower.", "r²SCAN can give a metal moments that are too large, or that the real one lacks, and can choose the wrong order."], "caution": "The crystal's structure or ground state is in some doubt; see the notes after the results.", "structure": {"cell": {"a": 3.873, "b": 11.626, "c": 7.277}, "sites": [["Mn", "4i", 0, 0.337, 0], ["Ni", "2a", 0, 0, 0], ["Ni", "2d", 0, 0, 0.5], ["Ni", "4j", 0, 0.3319, 0.5], ["Pt", "4l", 0, 0.5, 0.2558], ["Pt", "8n", 0, 0.1656, 0.2562]], "relaxed_in": "r²SCAN", "starting_structure": "a calculated one from the Alexandria database"}, "values": {"mean_charges_e": {"Mn": 1.0, "Ni": 0.4, "Pt": -0.6}, "charges_of_unlike_sites_e": {"Ni1": 0.27, "Ni2": 0.43, "Ni3": 0.45, "Pt1": -0.56, "Pt2": -0.62}, "mean_basin_volumes_Å3": {"Mn": 9.8, "Ni": 10.2, "Pt": 17.3}}, "ground_state": {"method": "r²SCAN", "program": "our DFT code", "energy_above_hull_meV_per_atom": 25, "magnetic_order": "ferrimagnetic"}, "notes_on_the_results": {"notes": ["The remaining notes are on the crystal's structure and ground state.", "In its magnetic order, a distortion shifts atoms by up to 0.02 Å, which is averaged out in the structure that is given."]}, "run_times": {"this_property": ["Our DFT code, r²SCAN single point with Bader charges (24 atoms, 324 k-points, spin-polarised): 3.2 min on 16 vCPUs (AMD EPYC)."]}}